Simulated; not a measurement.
{"formula": "Na4ZnCr3O8", "space_group": "R-3m", "property": "orbital make-up of the electronic states", "method": {"name": "r²SCAN+U (U = 1 eV on Cr), with Löwdin's projections of the states", "program": "our DFT code", "known_error": "In our tests on eleven compounds of Cr to Ni, VASP's U, which acts on other orbitals than our DFT code's, gave the d states 1 to 9 points more of the valence edge, in one made the lowest empty state another band's, and moved the d states' centre up by up to 0.4 eV and the anion's p down by up to 0.6 in the five where those were compared, while another choice of orbitals often changes a share by 10 to 60% of itself."}, "notes": ["Our DFT code projects the states on free atoms' orbitals, made orthogonal by Löwdin's method, and our own script averages over energy, so counts and shares are approximate.", "A shell's centre is the mean energy of the middle 80% of its filled states, over all its element's atoms, and its marks are the means around their 10% and 90% points. Its count includes its share of the bonds, so a formally empty shell has one too.", "What a shell has below the lowest energy that is counted, as in the 2s bands of N, O and F, is left out, so its count can be short.", "In our tests against measurement (in arXiv:1505.05245 and arXiv:2007.11150), r²SCAN put the d states of Zn and Cd 1.6 to 3.2 eV too high.", "Energies are from the Fermi level, and states are counted down to −12 eV, or −17 for Zn 3d. A shell may have gaps between its marks, so its centre is a mean and needn't be a level. Weight in a distant band can pull a mark far out, and the centre too.", "The U lowers the filled states of the shell that it acts on and raises the empty ones, so these figures depend on its size.", "Densities of states are of both spins, and are converged to about 5%, except beside narrow peaks and in dips. Those at the Fermi level are averaged over about 0.1 eV, so beside a steep edge they take in its tail.", "The rest of the states lies in shells that aren't named, such as most elements' outer s, or in no orbital, as between the atoms. Most metals' empty p shells aren't projected on, so their neighbours' counts and shares take in part of that weight.", "The remaining notes are on the crystal's structure and ground state.", "r²SCAN+U can choose the wrong magnetic order, or give one to a crystal that really has none."], "caution": "The crystal's structure or ground state is in some doubt; see the notes after the results.", "values": {"filled_shells": {"Zn 3d": {"electrons_per_atom": 9.9, "centre_eV": -5.14, "lower_mark_eV": -5.9, "upper_mark_eV": -2.7}, "Cr 3d": {"electrons_per_atom": 4.1, "centre_eV": -2.6, "lower_mark_eV": -5.4, "upper_mark_eV": -0.4}, "O 2p": {"electrons_per_atom": 5.1, "centre_eV": -3.34, "lower_mark_eV": -5.4, "upper_mark_eV": -1.3}}, "states_at_the_fermi_level_per_eV_per_atom": 0.34, "mean_states_per_eV_per_atom_in_ranges_from_the_fermi_level": {"−1.5 to 0 eV": 0.45, "−0.3 to 0 eV": 0.3, "0 to 0.3 eV": 0.21, "0 to 1.5 eV": 0.041}, "shares_at_the_fermi_level_percent": {"Cr 3d": 49, "O 2p": 43, "Zn 3d": 3, "the rest": 4}, "states_at_the_fermi_level_per_eV_per_atom_of_its_element": {"Zn 3d": 0.15, "Cr 3d": 0.89, "O 2p": 0.29}}, "structure": {"cell": {"a": 5.99, "c": 15.813}, "sites": [["Na", "3a", 0, 0, 0], ["Na", "9e", 0.5, 0, 0], ["Zn", "3b", 0, 0, 0.5], ["Cr", "9d", 0.5, 0, 0.5], ["O", "6c", 0, 0, 0.2334], ["O", "18h", 0.1584, 0.8416, 0.1007]], "relaxed_in": "r²SCAN+U (U = 1 eV on Cr)", "starting_structure": "a calculated one from the Alexandria database"}, "ground_state": {"method": "r²SCAN+U", "program": "our DFT code", "energy_above_hull_meV_per_atom": 37, "magnetic_order": "ferromagnetic"}, "notes_on_the_results": {"notes": ["Within 1.5 eV of the Fermi level the density of states, per eV and atom and averaged over about 0.1 eV, is highest (0.78) at −0.95 eV. It stays above half of that from −1.23 to −0.43 eV. Within 1.5 eV of the Fermi level it is lowest (0.000) at the upper end of that range.", "The remaining notes are on the crystal's structure and ground state.", "The crystal's relaxation began in space group C2/m with 16 atoms in the primitive cell, and ended within 0.03 Å of the higher symmetry of space group R-3m.", "The electrons with a U may settle in several states, and this is the lowest that a search found in this cell.", "The ground state's Fermi level lies about 0.2 eV below a gap of about 2.6 eV, with 1 hole between them for every 16 atoms.", "The crystal comes out as a metal with its U, which suits insulators: a U favours moments, and an order of charges or orbitals that would open a gap can be missed."]}, "run_times": {"this_property": ["Our DFT code, r²SCAN+U single point with density of states (16 atoms, 448 k-points, 2,925-point k-mesh for the density of states, spin-polarised): 3.9 min on 16 vCPUs (Intel Xeon)."]}}